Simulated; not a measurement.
{"formula": "Au2SnTe3", "space_group": "C2/m", "property": "Mössbauer parameters", "of": {"nucleus": "119Sn"}, "method": {"name": "r²SCAN+rVV10", "program": "dft", "known_error": "In our tests its isomer shifts missed 27 measured ones by 0.12 mm/s on average, and its splittings were typically a quarter off, and too large for tin(II)."}, "notes": ["The parameters are for atoms at rest. Velocities are for the γ ray of 23.87 keV. The splitting has the sign of eQVzz, for the excited level's tabulated quadrupole moment Q of −132 mb (Stone, IAEA, INDC(NDS)-0833, 2021).", "The isomer shift is against CaSnO₃ or SnO₂, from the density at the nucleus by a straight line that is fitted to the measured shifts of 27 sites. How well it ranks similar crystals hasn't been tested.", "Spin–orbit coupling is left out, which can move the gradients at and beside Au, Sn and Te. In our tests it moved some heavy elements' by next to nothing, and Bi's in Bi₂Se₃ by over half."], "caution": "The crystal's structure or ground state is in some doubt; see the notes after the results.", "structure": {"cell": {"a": 23.105, "b": 4.259, "c": 7.29, "beta": 95.72}, "sites": [["Au", "4i", 0.0393, 0, 0.1595], ["Au", "4i", 0.3144, 0, 0.6652], ["Sn", "4i", 0.3451, 0, 0.0271], ["Te", "4i", 0.084, 0, 0.8099], ["Te", "4i", 0.2625, 0, 0.2988], ["Te", "4i", 0.428, 0, 0.6266]], "relaxed_in": "r²SCAN+rVV10", "starting_structure": "a calculated one from the Alexandria database"}, "values": {"sites": {"Sn": {"isomer_shift_mm_per_s": 2.51, "quadrupole_splitting_mm_per_s": 0.87, "Vzz_1e21_V_per_m2": -10.3, "asymmetry": 0.35, "Vzz_axis": "towards a neighbouring Au"}}}, "ground_state": {"method": "r²SCAN+rVV10", "program": "dft", "energy_above_hull_meV_per_atom": 120, "magnetic_order": "none"}, "notes_on_the_results": {"notes": ["By Löwdin's projections, Sn's valence shell holds 1.63 s and 2.26 p electrons, of which the p orbital along the axis of Vzz holds 0.83 electrons, and the two across it 0.71 each on average. These counts move charge from anions to cations, so they compare only between sites with like neighbours, and to about 0.03 electron. In our tests an imbalance of under 0.2 electron followed the gradient poorly. In a few test crystals an s electron was worth about +3.6 mm/s of shift, and a p electron −0.4.", "The remaining notes are on the crystal's structure and ground state.", "Another structure of this formula, one built by analogy in space group Cc, lies 12 meV per atom below the crystal."]}, "run_times": {"this_property": ["r²SCAN+rVV10 single point with electric field gradients, 2 runs (12 atoms): 31 s (288 k-points) and 45 s (560 k-points) on 16 vCPUs (Intel Xeon).", "r²SCAN+rVV10 single point (12 atoms, 288 k-points): 60 s on 16 vCPUs (Intel Xeon).", "Together these used 36 vCPU-minutes."]}}